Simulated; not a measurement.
{"formula": "Zr4TiFe5", "space_group": "P4/mmm", "property": "magnetocrystalline anisotropy and orbital moments", "method": {"name": "r²SCAN with spin–orbit coupling, in the projected form, by second variation, summed by tetrahedra", "program": "dft", "known_error": "On 20 ferromagnetic metals in our tests, given their measured structures and orders, it had the measured easy direction for 16 and the anisotropy constant within a factor of two for 10, but another order can reverse its sign. r²SCAN has no unique form for spins that can tilt. On 60 random magnets with small cells, in the DFT code but with smearing, older PAW data and coarser k-meshes, the spin–orbit part in its multicollinear form, which we trust less, differed from the projected form's by a median of 21%, and had the other sign for 6. In the projected form, second variation came within 10% of self-consistent runs for 56 of the 58 of those that had both."}, "notes": ["The anisotropy is for 0 K, and includes the dipolar energy. We haven't tested the orbital moments against measurements.", "An element's sites are numbered as they come in the structure.", "The remaining notes are on the crystal's structure and ground state.", "r²SCAN puts the magnetic metals Cr, Fe and Co too low in energy beside many of their compounds, so one that has been made can seem unstable, most of all where that element is among its competing phases.", "r²SCAN can give a metal moments that are too large, or that the real one lacks, and can choose the wrong order."], "caution": "Some of these results are doubtful; see the notes after them.", "values": {"anisotropy_constant_MJ_per_m3": -0.11, "anisotropy_energy_meV_per_magnetic_atom": -0.022, "easy_plane_at_right_angles_to": "c", "direction_is_clear_of_the_k_point_error": false, "spin_magnetisation_T": 0.3, "orbital_moments_μB": {"spins along c": {"Zr1": -0.026, "Zr2": -0.023, "Ti": -0.022, "Fe1": 0.054, "Fe2": 0.055, "Fe3": 0.052}, "spins along a": {"Zr1": -0.023, "Zr2": -0.023, "Ti": -0.028, "Fe1": 0.056, "Fe2": 0.061, "Fe3": 0.053}}}, "structure": {"cell": {"a": 3.188, "c": 15.867}, "sites": [["Zr", "2g", 0, 0, 0.1953], ["Zr", "2g", 0, 0, 0.3982], ["Ti", "1a", 0, 0, 0], ["Fe", "1d", 0.5, 0.5, 0.5], ["Fe", "2h", 0.5, 0.5, 0.089], ["Fe", "2h", 0.5, 0.5, 0.2955]], "relaxed_in": "r²SCAN", "starting_structure": "a calculated one from the Alexandria database"}, "ground_state": {"method": "r²SCAN", "program": "dft", "energy_above_hull_meV_per_atom": 121, "magnetic_order": "ferrimagnetic"}, "notes_on_the_results": {"notes": ["Spin–orbit coupling is added to the collinear state by second variation. In r²SCAN the spin moments within atomic spheres are Zr1 −0.57, Zr2 −0.56, Ti −1.04, Fe1 1.89, Fe2 2.29, Fe3 1.86 μB. The magnetic atoms are taken to be those of Fe1, Fe2 and Fe3.", "The spins come out lying in the plane at right angles to c. Along c they cost 0.0216 meV per magnetic atom more, so K = −0.108 MJ/m³, to within about 0.086 from the k-points and how they are summed. K is too near its error, so which direction is easier isn't settled.", "In meV per magnetic atom, the energy along a less that along c is made of −0.0167 from spin–orbit coupling in second variation with smearing, −0.0077 from removing the smearing and +0.0028 from the dipolar fields between the atoms (without a sample's shape). Half the change in each element's spin–orbit energy is Zr +0.0120, Ti −0.0041, Fe −0.0260. That splits what two elements cause together equally between them, and would add up to the first part if second order were exact.", "Orbital moments are means over a site's atoms, projected on orthogonalised (Löwdin) atomic orbitals, in second variation, and positive where parallel to the atom's spin.", "The anisotropy field 2|K|/M would be 0.91 T, but no field, magnetic hardness or energy product is given as a value, since K's sign isn't settled.", "The dipolar part is summed over the spin density of the run without spin–orbit coupling. It leaves out each atom's field on itself, taking an atom to be all the points that lie nearest to it. With touching spheres as the atoms, it would be +0.0030 meV per magnetic atom, in place of +0.0028.", "In its projected form, r²SCAN sees the spin density only along the direction that is being tested, so a tilt of the spins away from that direction has no exchange field.", "The finest k-mesh has 2,304 points. The directions' energies are summed on it by tetrahedra, which have no smearing but converge more slowly with the k-mesh. The density, the spin and orbital moments and the elements' shares have a Gaussian smearing of 0.1 eV. The PAW data and the cutoff, of 561 eV, are the defaults of the DFT code."]}, "run_times": {"this_property": ["r²SCAN single point (10 atoms, 288 k-points, spin-polarised): 23 s on 4 vCPUs (Intel Xeon).", "NumPy and SciPy, dipolar sum over the spin density: 6 s on 4 vCPUs (Intel Xeon).", "r²SCAN single point with force-theorem magnetic anisotropy, continued from the converged state (10 atoms, 288 k-points, 2,304-point k-mesh for the non-self-consistent bands, spin-polarised): 3.1 min on 4 vCPUs (Intel Xeon).", "Together these used 14 vCPU-minutes."]}}